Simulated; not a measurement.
{"material": "amorphous Hf₄₁Zr₃₉Al₂₀ oxide", "nominal_atomic_percent": {"Al": 6.9, "Hf": 14.14, "O": 65.52, "Zr": 13.45}, "how_its_cells_were_made": "The learned potential PET-MAD-S 1.6 cooled 6 melts of about 100 atoms (starting temperature 3900 to 4400 K) at 85 to 280 K/ps, with its pressure corrected to DFT's, to 45% of their starting temperature, and then to 300 K in a few ps. VASP, in r²SCAN+rVV10 without spin, then relaxed each glass's atoms and volume at 0 K. Springs kept the hot anions from pairing. So fast a quench leaves more disorder than a real glass has, and the composition may really crystallise or unmix.", "cell": "Number 4 of 6. One cell's values scatter about the glass's.", "atoms_in_the_cell": {"Al": 8, "Hf": 14, "O": 66, "Zr": 13}, "structure": {"method": "A learned potential's quench, last relaxed in r²SCAN+rVV10 by our DFT code.", "cubic_cell_side_angstrom": 10.636, "positions_angstrom": {"Al": [[1.57, 4.01, 9.75], [5.37, 4.15, 1.23], [7.88, 9.08, 0.88], [4.99, 8.57, 3.88], [2.3, 4.2, 6.48], [1.44, 9.62, 7.3], [9.09, 0.58, 5.15], [7.59, 9.83, 3.39]], "Hf": [[3.07, 7.28, 5.72], [6.99, 3.62, 7.03], [4.44, 9.31, 8.63], [4.69, 5.44, 8.6], [10.5, 2.31, 7.09], [6.04, 1.18, 0.66], [1.1, 0.6, 9.6], [0.15, 2.73, 3.76], [10.09, 5.38, 8.22], [9.54, 5.61, 1.9], [4.13, 1.95, 8.52], [5.36, 0.43, 5.77], [2.11, 6.9, 10.59], [3.01, 9.76, 1.08]], "O": [[3.34, 6.34, 1.5], [0.81, 6.54, 1.53], [6.48, 5.5, 7.47], [6.6, 8.17, 0.01], [2.37, 2.39, 9.55], [1.19, 8.8, 0.38], [1.73, 9.58, 2.77], [2.84, 8.56, 7.49], [6.23, 9.53, 7.36], [0.53, 6.8, 9.25], [0.43, 9.52, 8.69], [7.91, 0.91, 3.86], [5.82, 5.5, 2.38], [9.04, 9.56, 2.24], [1.0, 3.18, 5.63], [10.28, 1.9, 9.24], [1.86, 4.01, 0.95], [2.81, 5.31, 9.53], [6.65, 4.23, 5.15], [9.47, 2.59, 2.14], [9.79, 7.19, 3.46], [10.56, 6.36, 6.55], [0.14, 0.76, 4.59], [1.96, 6.95, 4.14], [4.66, 2.74, 0.1], [3.07, 10.53, 9.67], [2.9, 4.61, 4.73], [4.94, 7.0, 4.84], [8.56, 6.6, 8.7], [1.09, 4.03, 7.9], [5.43, 3.51, 8.39], [7.62, 1.79, 9.97], [5.15, 7.4, 8.28], [8.78, 9.48, 4.87], [1.33, 0.8, 7.38], [4.18, 0.67, 1.55], [8.62, 9.92, 10.1], [9.07, 0.81, 6.94], [0.92, 9.06, 5.72], [6.55, 1.56, 7.03], [8.91, 3.74, 7.65], [6.1, 9.8, 4.45], [6.72, 7.89, 2.95], [8.31, 4.7, 0.63], [3.52, 0.95, 4.98], [10.48, 4.38, 10.08], [2.07, 2.09, 3.24], [8.62, 8.9, 7.75], [9.19, 7.58, 0.77], [5.64, 0.31, 9.47], [8.27, 4.94, 3.33], [5.67, 2.07, 4.47], [6.6, 2.85, 1.79], [3.25, 5.69, 7.0], [3.54, 2.92, 6.76], [1.5, 0.8, 0.91], [4.3, 8.66, 2.26], [9.15, 2.65, 5.09], [5.34, 5.43, 10.54], [7.84, 7.05, 5.66], [3.75, 8.2, 10.41], [3.61, 9.13, 4.94], [4.09, 0.3, 7.37], [4.01, 3.67, 2.47], [0.34, 4.62, 3.11], [6.82, 10.33, 1.7]], "Zr": [[9.67, 8.22, 9.42], [2.86, 2.34, 1.2], [5.36, 7.18, 1.17], [7.5, 2.89, 3.66], [1.96, 10.48, 4.48], [7.67, 0.14, 8.38], [0.06, 8.5, 2.12], [7.09, 7.49, 7.5], [2.24, 5.39, 2.86], [9.79, 7.77, 5.35], [3.78, 2.83, 4.38], [6.77, 6.1, 4.09], [9.06, 2.95, 0.16]]}}, "density": {"method": "The volume that VASP's r²SCAN+rVV10 gave after the learned potential's quench.", "known_error": "It was 4% from the measured density (root mean square) in 45 oxide glasses and dense films.", "g_per_cm3": 6.84}, "thermal_conductivity": {"method": "Calculated by the harmonic theory of Allen and Feldman, in r²SCAN+rVV10 without spin, by our plane-wave PAW DFT code. That relaxed the cell's atoms again at its volume, to 0.003 eV/Å, and found its force constants by perturbation theory, at 500 eV and Γ. They were interpolated to 4×4×4 wavevectors, with the long-ranged forces of the Born charges. A mode's diffusivity sums its couplings to the others by the heat flux, and we gave that sum's delta function a Gaussian's standard deviation of 1.2 meV, which is four spacings of the lower half of the modes. The modes have Bose–Einstein statistics, and the structure is frozen at every temperature. Anharmonicity, the long free paths of sound waves, any electrons' heat and a film's interfaces are left out.", "known_error": "It usually reads low, and it failed its check on films. For about 55 bulk oxide glasses at room temperature, it gave a median 0.8 of the measured value, and 0.65 to 1.1 for eight in ten. About a quarter of those were measured as diffusivities, which we multiplied by our own heat capacities. For 19 oxide and nitride films the median was 0.8 too, but that range was 0.5 to 1.6, and it predicted the changes between one laboratory's films no better than assuming none. In–Zn and In–Ga–Zn oxides read 0.45 to 0.75, and no oxide of Hf or Zr could be checked. Other temperatures are nearly unchecked, and the cold values can be much lower still, as Si₃N₄'s was at 100 K.", "cautions": ["Some of these results are doubtful; see the notes after them."], "at_300_k_w_per_m_k": 0.924, "along_x_y_and_z_at_300_k_w_per_m_k": [0.896, 0.986, 0.89], "by_temperature_w_per_m_k": {"100 K": 0.429, "150 K": 0.61, "200 K": 0.749, "250 K": 0.85, "300 K": 0.924, "400 K": 1.02, "500 K": 1.07, "600 K": 1.1}, "notes_on_the_results": {"cautions": ["In this cell, some interpolated modes away from Γ are imaginary, and are left out."]}}, "dielectric_response": {"method": "Perturbation theory in r²SCAN+rVV10 by our DFT code, on a shifted 2×2×2 mesh, with the ions' part from the harmonic modes at Γ. One soft mode can dominate that part in a cell.", "known_error": "These weren't themselves checked against measurements. In 356 oxide cells both constants were a median 2% above those of a method in VASP, whose static constant erred by about 25% against measured oxides. That one was 1.6 to 1.8 times too high for five of nine films with much La or Zr, and only 0.4 to 0.6 of the four highest measured constants, those of Nb₂O₅, SrTa₂O₆, LaLuO₃ and a bismuth borate.", "electronic_dielectric_constant": 4.27, "static_dielectric_constant": 20.2, "mean_born_charges_e": {"Al": 3.08, "Hf": 5.03, "O": -2.43, "Zr": 5.01}}, "notes_on_the_results": {"remarks": ["1 of the 6 melts showed Bragg peaks at first, and ended amorphous only when cooled again, faster."]}, "run_times": ["r²SCAN+rVV10 relaxation, perturbation theory with a field and Allen–Feldman sums in our DFT code (101 atoms): 634 s on 16 vCPUs (AMD EPYC)."]}